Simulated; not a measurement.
{"formula": "LaRu2AlC", "space_group": "Cmcm", "property": "plasma frequency and Fermi velocity", "method": {"name": "r²SCAN", "program": "The DFT code and BoltzTraP2 26.3.1", "known_error": "In our tests on 28 metals, its plasma frequencies missed the measured ones by 13% in the median and were mostly too high, most of all in the magnets Fe and FeSn, at 1.7 and 2.6 times the measured."}, "notes": ["BoltzTraP2 interpolated the bands from 228 irreducible k-points. The sums over the Fermi surface are at 300 K, without spin–orbit coupling. The plasma frequency is Drude's, unscreened. All electrons are taken to have one mean free path λ, which isn't calculated. Correlations that make electrons heavier are left out."], "values": {"plasma_frequency_eV": 3.47, "rms_fermi_velocity_1e5_m_per_s": 3.13, "resistivity_times_mean_free_path_1e-16_ohm_m2": 13.4, "lowest_plasma_frequency_eV": 2.39, "highest_plasma_frequency_eV": 4.32, "resistivity_times_mean_free_path_along_best_axis_1e-16_ohm_m2": 8.67, "resistivity_times_mean_free_path_along_worst_axis_1e-16_ohm_m2": 28.8}, "structure": {"cell": {"a": 4.144, "b": 11.217, "c": 7.218}, "sites": [["La", "4c", 0, 0.4461, 0.25], ["Ru", "8f", 0, 0.1621, 0.0592], ["Al", "4c", 0, 0.7246, 0.25], ["C", "4a", 0, 0, 0]], "relaxed_in": "r²SCAN", "starting_structure": "a calculated one from the Alexandria database"}, "ground_state": {"method": "r²SCAN", "program": "dft", "energy_above_hull_meV_per_atom": 39, "magnetic_order": "none"}, "notes_on_the_results": {"notes": ["The plasma frequency is 4.32 eV along c, 3.42 along a and 2.39 along b, with a root mean square of 3.47. On their own k-mesh, these sums have 0.79 states per eV and atom at the Fermi level.", "The resistivity times λ is 8.67 × 10⁻¹⁶ Ω m² along c, 13.7 along a and 28.8 along b, with a harmonic mean of 13.4."]}, "run_times": {"this_property": ["r²SCAN single point with band energies, 3 runs (10 atoms, 300 k-points): from 8 s (bands at 102 k-points) to 16 s (bands at 320 k-points) on 16 vCPUs (AMD EPYC), summing to 37 s.", "BoltzTraP2, band interpolation and Boltzmann transport, 2 runs (10 atoms, 6 bands): 3 s (102 irreducible k-points) and 4 s (228 irreducible k-points) on 4 vCPUs (AMD EPYC).", "Together these used 10 vCPU-minutes."]}}